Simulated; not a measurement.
{"formula": "Ge5Te6", "space_group": "C2/m", "property": "orbital make-up of the electronic states", "method": {"name": "r²SCAN+rVV10, with Löwdin's projections of the states", "program": "our DFT code", "known_error": "In our tests on 61 crystals, our DFT code and VASP agreed within 0.05 eV on a centre and 1 point on a share nine times in ten, but another choice of orbitals often changes a share by 10 to 60% of itself, and typically moves a centre by 0.1 eV, or by 0.3 for an early metal's d and 0.7 for a metal's p."}, "notes": ["Our DFT code projects the states on free atoms' orbitals, made orthogonal by Löwdin's method, and our own script averages over energy, so counts and shares are approximate.", "A shell's centre is the mean energy of the middle 80% of its filled states, over all its element's atoms, and its marks are the means around their 10% and 90% points. Its count includes its share of the bonds, so a formally empty shell has one too.", "Energies are from the Fermi level, and states are counted down to −17 eV. A shell may have gaps between its marks, so its centre is a mean and needn't be a level. Weight in a distant band can pull a mark far out, and the centre too.", "Densities of states are of both spins, and are converged to about 5%, except beside narrow peaks and in dips. Those at the Fermi level are averaged over about 0.1 eV, so beside a steep edge they take in its tail.", "The rest of the states lies in shells that aren't named, such as most elements' outer s, or in no orbital, as between the atoms.", "These states are calculated without spin–orbit coupling, which would split Te 5p."], "values": {"filled_shells": {"Ge 4s": {"electrons_per_atom": 1.8, "centre_eV": -7.61, "lower_mark_eV": -11.7, "upper_mark_eV": -1.4}, "Ge 4p": {"electrons_per_atom": 2.3, "centre_eV": null, "lower_mark_eV": null, "upper_mark_eV": -1.3}, "Te 5s": {"electrons_per_atom": 1.8, "centre_eV": -11.17, "lower_mark_eV": -12.8, "upper_mark_eV": -6.1}, "Te 5p": {"electrons_per_atom": 4.1, "centre_eV": -2.82, "lower_mark_eV": -6.9, "upper_mark_eV": -0.7}}, "states_at_the_fermi_level_per_eV_per_atom": 0.54, "mean_states_per_eV_per_atom_in_ranges_from_the_fermi_level": {"−1.5 to 0 eV": 0.57, "−0.3 to 0 eV": 0.55, "0 to 0.3 eV": 0.52, "0 to 1.5 eV": 0.23}, "shares_at_the_fermi_level_percent": {"Te 5p": 65, "Ge 4s": 20, "Ge 4p": 11, "Te 5s": 1, "the rest": 3}, "states_at_the_fermi_level_per_eV_per_atom_of_its_element": {"Ge 4s": 0.24, "Ge 4p": 0.13, "Te 5s": 0.013, "Te 5p": 0.64}}, "structure": {"cell": {"a": 7.098, "b": 12.471, "c": 7.109, "beta": 109.92}, "sites": [["Ge", "2a", 0, 0, 0], ["Ge", "4g", 0, 0.3165, 0], ["Ge", "4h", 0, 0.1579, 0.5], ["Te", "4i", 0.2521, 0, 0.7526], ["Te", "8j", 0.2445, 0.3352, 0.7449]], "relaxed_in": "r²SCAN+rVV10", "starting_structure": "a calculated one from the Alexandria database"}, "ground_state": {"method": "r²SCAN+rVV10", "program": "our DFT code", "energy_above_hull_meV_per_atom": 53, "magnetic_order": "none"}, "notes_on_the_results": {"notes": ["Part of Ge 4p lies far down, among the s bands, which pull its lower mark down to −11.2 eV, and can pull its centre too, which comes out at −4.04 eV, so neither is given as a value.", "Within 1.5 eV of the Fermi level the density of states, per eV and atom and averaged over about 0.1 eV, is highest (0.70) at −1.35 eV. Unaveraged, it is under 0.002, as in a gap or a very light band, from about +0.62 to +0.87 eV."]}, "run_times": {"this_property": ["Our DFT code, r²SCAN+rVV10 single point with density of states (11 atoms, 6×6×6 k-mesh, 1,210-point k-mesh for the density of states): 53 s on 16 vCPUs (AMD EPYC)."]}}